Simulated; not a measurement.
{"material": "amorphous SiO₂/largely crystalline HfO₂ with an oxide layer of 50% Ge and 50% Pm", "family": "dipole layers between amorphous silica and largely crystalline hafnia", "design": {"dopant": "Pm", "codopant": "Ge", "share": 50}, "added_cations_1e14_per_cm2": {"Ge": 3.63, "Pm": 3.63}, "method": "Learned potentials made this structure. NEP89 quenched the two films, and PET-MAD relaxed them, and then, with every mass set to 25 u, melted the middle of the stack at 5000 K, held it at 3200 K for 4.5 ps, cooled it to 1400 K in 9 ps and then to 100 K, and relaxed it. r²SCAN in our DFT code at 500 eV (PAW, Γ point, dipole correction) then relaxed it for up to 12 steps, towards 0.12 eV/Å. Atoms tagged 0 stayed where the potentials put them, and those tagged 2 moved as one body. The undoped stacks' and crystalline oxides' values were calculated beforehand in our DFT code, with the same PAW files. A threshold shift is the vacuum step of a blank, which is the same stack with a layer of HfO₂, less this stack's. The learned potential is poor for open 4f shells, so it melted La in place of Pm, and only the DFT relaxation tells the two apart. There Pm is trivalent, with its 4f electrons held in the core, so their levels are left out of the gap.", "check_against_measurements": "This method missed its check: for six elements, differences between mean shifts were 0.32 V off, where 0.25 was allowed and predicting no change gives 0.44. That supports a large change's direction, and not its size. The other quantities are unchecked. No measured shift was compared for Ge. No measured shift was compared for Pm.", "limits": "There is no silicon channel, gate metal or fixed charge, and the layer was put at the interface by hand. The potentials have no explicit long-range electrostatics. PET-MAD's energies favour large dipoles more than r²SCAN's do, so it probably exaggerates differences between layers. The slab's free faces can set its gap. The melt's height is fixed by an assumed volume for each oxide, which the added thickness mostly repeats.", "note": "This is one small glass. Its step scatters from glass to glass by 0.6 to 1.2 V, depending on the layer, so only the mean of many is a prediction. A state's shares are as our DFT code divides it among the atoms, and another division would give other shares.", "caution": "Some of these results are doubtful; see the notes after them.", "zero_of_the_shifts": "The blank only adds HfO₂ to HfO₂, which should shift nothing, yet its vacuum step lies 0.26 ± 0.05 V from that of the stack with no layer, for an unknown cause. So the zero of these shifts is unsure by about that much, and those from the blank were mostly more negative than the measured ones. This layer's mean shift is negative from the blank and positive from the stack with no layer, so the calculation doesn't show which way it moves a threshold.", "threshold_shift_of_all_cells_V": {"mean": -0.233, "standard_error": 0.072, "cells": 126, "mean_from_the_stack_with_no_layer": 0.036}, "r2SCAN": {"vacuum_step_hafnia_less_silica_eV": -0.776, "slab_gap_eV": 4.03, "highest_filled_state_shares": {"Si": 0.0, "O": 0.96, "Hf": 0.01, "Ge": 0.02, "Pm": 0.01}, "lowest_empty_state_shares": {"Si": 0.03, "O": 0.54, "Hf": 0.26, "Ge": 0.08, "Pm": 0.08}, "threshold_shift_V": -1.365, "largest_force_left_eV_per_angstrom": 0.108, "dopants": {"Ge": {"effective_coordination_number": 4.2, "oxygen_bond_angstrom": 1.788, "share_of_its_oxygens_on_Si": 0.18, "share_of_its_oxygens_on_Hf": 0.76}, "Pm": {"effective_coordination_number": 5.07, "oxygen_bond_angstrom": 2.381, "share_of_its_oxygens_on_Si": 0.24, "share_of_its_oxygens_on_Hf": 0.76}}, "Si_O_Si_bridges": 44, "oxygens_on_one_Si": 8, "O_O_bonds": 0}, "structure_from_the_learned_potentials": {"cell_angstrom": [10.5, 10.5, 29.0], "elements": "Si Si O O O Si O Si Si O O Si O O Si O O O O O O Si O O Si Si Si Si O O O Si O O O O Si O Si O O O O O Si O O O Si O O Si O Si O O Si O O O Si O Si O O O O O Si O Si O Hf O Hf O O O O O O O O O Hf Hf Hf Hf O O O O O O O Hf Hf Hf O O O O O Hf Hf O O O O Hf O Hf O O O Hf O Hf Hf O Hf O O Hf O O O O Hf Hf Hf O Hf O O O O O Hf O Hf O O O Ge O O Pm O O O O O Pm Ge Pm Ge Ge O O O O O O O Pm", "tags": "1101001110111000010010110100001001100010000000110111110001011111001110111111111111212121212221121122212222212222121221221212122121211121211112221111111111111111111111", "positions_angstrom": [[8.957, 6.011, 11.67], [5.681, 7.514, 9.365], [6.332, 1.3, 5.05], [2.566, 8.803, 14.483], [5.314, 8.679, 8.257], [4.929, 1.329, 5.904], [3.784, 4.288, 11.744], [7.56, 3.541, 10.271], [2.831, 8.745, 12.881], [9.841, 3.925, 6.777], [9.814, 4.906, 16.165], [8.999, 1.02, 11.295], [0.97, 3.373, 11.452], [1.359, 10.039, 5.297], [8.41, 9.022, 7.244], [3.289, 8.158, 5.477], [5.456, 6.79, 6.273], [8.269, 4.625, 11.262], [3.045, 9.826, 7.49], [9.927, 9.384, 6.815], [4.514, 6.495, 9.848], [8.284, 3.799, 7.239], [2.374, 1.521, 10.144], [8.74, 9.904, 11.24], [10.483, 0.13, 5.942], [5.787, 8.114, 12.35], [7.74, 1.018, 5.824], [6.879, 6.454, 6.968], [4.402, 2.863, 5.984], [0.426, 1.409, 6.812], [10.41, 1.134, 10.564], [3.821, 6.833, 6.256], [3.861, 0.31, 5.213], [7.924, 1.985, 10.571], [4.823, 1.602, 14.555], [8.003, 7.577, 6.639], [0.567, 2.962, 7.203], [3.082, 6.84, 7.734], [0.97, 2.322, 10.261], [7.867, 2.301, 6.811], [8.279, 9.181, 8.836], [9.19, 0.723, 5.071], [6.716, 6.516, 8.587], [3.444, 5.372, 5.63], [4.472, 10.071, 8.263], [1.948, 3.514, 6.629], [0.874, 8.221, 18.243], [4.274, 10.351, 9.822], [2.856, 9.693, 5.859], [6.415, 6.726, 12.949], [5.951, 3.639, 10.318], [3.377, 5.834, 8.935], [6.057, 8.232, 10.759], [7.464, 6.201, 14.103], [8.104, 3.951, 8.831], [0.556, 2.949, 8.821], [3.469, 4.04, 6.579], [0.136, 8.274, 9.961], [7.447, 10.14, 6.606], [4.224, 7.891, 12.77], [5.004, 3.285, 11.592], [2.968, 10.152, 12.087], [1.049, 7.136, 10.68], [0.065, 6.023, 11.381], [3.98, 4.497, 8.084], [5.157, 0.792, 7.437], [2.015, 6.084, 9.864], [6.23, 9.502, 13.042], [3.492, 0.694, 10.948], [7.414, 4.981, 6.543], [9.035, 8.691, 10.203], [8.449, 7.313, 10.849], [7.546, 8.932, 19.66], [1.641, 3.956, 17.504], [7.856, 1.818, 19.725], [10.08, 8.212, 15.597], [9.425, 2.914, 20.306], [7.286, 7.261, 15.293], [9.483, 8.124, 20.309], [8.567, 10.393, 14.755], [3.117, 0.357, 19.596], [6.034, 2.516, 20.279], [2.411, 9.547, 23.941], [1.865, 6.517, 16.015], [2.409, 2.863, 22.416], [0.738, 3.713, 19.358], [5.909, 8.112, 22.421], [1.314, 8.556, 16.295], [4.16, 6.708, 21.935], [2.702, 8.048, 20.212], [9.411, 9.543, 23.946], [7.659, 9.23, 22.129], [2.409, 1.487, 23.888], [7.552, 8.105, 17.934], [4.574, 4.219, 15.438], [4.162, 0.198, 23.513], [3.897, 6.168, 19.882], [8.281, 3.661, 16.312], [2.41, 6.737, 23.891], [0.66, 9.23, 22.126], [0.662, 6.709, 21.935], [5.675, 7.959, 20.213], [0.659, 3.98, 22.123], [5.91, 2.864, 22.416], [7.661, 0.196, 23.514], [2.407, 4.295, 23.942], [7.658, 6.71, 21.935], [10.113, 5.349, 19.073], [4.158, 1.459, 21.932], [7.66, 5.447, 23.515], [0.662, 1.458, 21.93], [9.41, 2.863, 22.415], [4.175, 2.402, 17.695], [5.911, 4.292, 23.945], [4.468, 4.326, 19.487], [4.159, 5.447, 23.517], [7.661, 1.459, 21.931], [6.516, 0.381, 14.451], [0.66, 5.446, 23.514], [9.41, 6.734, 23.889], [4.898, 4.322, 17.493], [4.16, 3.981, 22.128], [1.131, 0.149, 16.612], [9.41, 8.113, 22.42], [4.444, 6.319, 17.879], [4.163, 9.233, 22.124], [9.41, 1.483, 23.884], [6.071, 10.386, 19.312], [2.411, 8.113, 22.419], [4.296, 9.336, 19.284], [0.661, 0.198, 23.512], [7.19, 4.733, 14.74], [4.115, 2.162, 19.684], [0.521, 1.774, 18.511], [5.909, 9.541, 23.95], [7.13, 2.301, 15.205], [9.41, 4.293, 23.943], [9.219, 10.148, 17.48], [8.309, 8.828, 16.231], [2.343, 2.862, 20.321], [0.545, 6.895, 19.702], [5.911, 1.481, 23.883], [7.66, 3.981, 22.126], [5.907, 6.732, 23.891], [1.073, 4.954, 16.166], [3.743, 8.978, 17.422], [8.534, 2.216, 17.791], [1.922, 4.865, 12.723], [1.648, 3.93, 14.818], [6.813, 4.285, 17.47], [1.82, 7.75, 11.99], [8.755, 0.091, 19.946], [8.941, 1.541, 12.835], [0.678, 10.281, 19.747], [10.042, 1.137, 17.181], [4.807, 7.73, 15.966], [5.749, 3.262, 14.541], [9.895, 0.985, 14.209], [8.879, 6.18, 13.283], [6.271, 9.663, 15.895], [2.059, 5.481, 19.851], [1.061, 0.883, 13.93], [6.037, 3.401, 12.838], [9.871, 2.112, 15.658], [4.529, 1.73, 11.598], [2.566, 1.836, 15.615]]}, "structure_after_r2SCAN": {"cell_angstrom": [10.5, 10.5, 29.0], "elements": "Si Si O O O Si O Si Si O O Si O O Si O O O O O O Si O O Si Si Si Si O O O Si O O O O Si O Si O O O O O Si O O O Si O O Si O Si O O Si O O O Si O Si O O O O O Si O Si O Hf O Hf O O O O O O O O O Hf Hf Hf Hf O O O O O O O Hf Hf Hf O O O O O Hf Hf O O O O Hf O Hf O O O Hf O Hf Hf O Hf O O Hf O O O O Hf Hf Hf O Hf O O O O O Hf O Hf O O O Ge O O Pm O O O O O Pm Ge Pm Ge Ge O O O O O O O Pm", "tags": "1101001110111000010010110100001001100010000000110111110001011111001110111111111111212121212221121122212222212222121221221212122121211121211112221111111111111111111111", "positions_angstrom": [[8.936, 5.956, 11.629], [5.683, 7.515, 9.358], [6.332, 1.3, 5.05], [2.718, 8.661, 14.47], [5.314, 8.679, 8.257], [4.929, 1.329, 5.904], [3.634, 4.215, 11.465], [7.524, 3.495, 10.252], [2.856, 8.631, 12.849], [9.841, 3.925, 6.777], [9.898, 4.827, 15.945], [8.978, 0.956, 11.234], [0.778, 3.18, 11.457], [1.359, 10.039, 5.297], [8.41, 9.022, 7.244], [3.289, 8.158, 5.477], [5.456, 6.79, 6.273], [8.215, 4.574, 11.266], [3.045, 9.826, 7.49], [9.927, 9.384, 6.815], [4.511, 6.506, 9.839], [8.284, 3.799, 7.239], [2.315, 1.431, 10.16], [8.691, 9.84, 11.262], [10.483, 0.13, 5.942], [5.776, 8.028, 12.318], [7.74, 1.018, 5.824], [6.879, 6.454, 6.968], [4.402, 2.863, 5.984], [0.426, 1.409, 6.812], [10.318, 0.995, 10.36], [3.821, 6.833, 6.256], [3.861, 0.31, 5.213], [7.881, 1.939, 10.562], [4.805, 1.547, 14.569], [8.003, 7.577, 6.639], [0.567, 2.962, 7.203], [3.082, 6.84, 7.734], [0.893, 2.199, 10.216], [7.867, 2.301, 6.811], [8.279, 9.181, 8.836], [9.19, 0.723, 5.071], [6.716, 6.516, 8.587], [3.444, 5.372, 5.63], [4.472, 10.071, 8.263], [1.948, 3.514, 6.629], [0.958, 8.238, 18.193], [4.27, 10.339, 9.816], [2.856, 9.693, 5.859], [6.408, 6.638, 12.897], [5.914, 3.572, 10.256], [3.375, 5.827, 8.94], [6.093, 8.225, 10.744], [7.467, 6.124, 14.046], [8.104, 3.951, 8.831], [0.556, 2.949, 8.821], [3.469, 4.04, 6.579], [0.12, 8.25, 9.98], [7.447, 10.14, 6.606], [4.206, 7.749, 12.624], [4.906, 3.259, 11.497], [2.968, 10.042, 12.059], [1.024, 7.099, 10.683], [0.05, 5.94, 11.332], [3.98, 4.497, 8.084], [5.157, 0.792, 7.437], [2.004, 6.076, 9.854], [6.154, 9.393, 13.085], [3.457, 0.632, 10.954], [7.414, 4.981, 6.543], [9.012, 8.654, 10.204], [8.44, 7.245, 10.786], [7.652, 8.831, 19.554], [1.633, 3.715, 17.286], [7.975, 1.735, 19.592], [10.201, 8.159, 15.502], [9.523, 2.85, 20.184], [7.268, 7.174, 15.243], [9.606, 8.032, 20.189], [8.572, 10.303, 14.63], [3.181, 0.248, 19.481], [6.137, 2.396, 20.133], [2.525, 9.431, 23.805], [1.931, 6.439, 16.072], [2.523, 2.747, 22.28], [0.835, 3.592, 19.228], [6.022, 7.996, 22.285], [1.426, 8.511, 16.25], [4.273, 6.593, 21.799], [2.795, 7.936, 20.099], [9.524, 9.428, 23.81], [7.772, 9.115, 21.993], [2.522, 1.371, 23.752], [7.762, 7.969, 17.86], [4.665, 4.196, 15.401], [4.275, 0.082, 23.377], [4.033, 6.078, 19.742], [8.388, 3.555, 16.153], [2.523, 6.622, 23.755], [0.773, 9.115, 21.99], [0.776, 6.594, 21.798], [5.772, 7.85, 20.089], [0.773, 3.865, 21.987], [6.023, 2.748, 22.28], [7.774, 0.081, 23.378], [2.521, 4.18, 23.806], [7.771, 6.595, 21.799], [10.263, 5.255, 18.886], [4.272, 1.344, 21.796], [7.774, 5.331, 23.378], [0.776, 1.343, 21.794], [9.523, 2.747, 22.279], [4.232, 2.336, 17.569], [6.024, 4.176, 23.809], [4.599, 4.239, 19.386], [4.273, 5.331, 23.381], [7.774, 1.343, 21.795], [6.496, 0.269, 14.485], [0.774, 5.331, 23.378], [9.524, 6.618, 23.753], [5.071, 4.239, 17.413], [4.274, 3.865, 21.992], [1.259, 0.126, 16.529], [9.523, 7.997, 22.284], [4.632, 6.234, 17.742], [4.276, 9.118, 21.988], [9.523, 1.367, 23.748], [6.144, 10.253, 19.161], [2.524, 7.998, 22.283], [4.365, 9.238, 19.167], [0.774, 0.082, 23.376], [7.256, 4.635, 14.641], [4.208, 2.046, 19.553], [0.6, 1.622, 18.49], [6.023, 9.425, 23.814], [7.168, 2.214, 15.067], [9.524, 4.178, 23.807], [9.301, 10.077, 17.322], [8.412, 8.718, 16.138], [2.461, 2.781, 20.182], [0.673, 6.797, 19.567], [6.024, 1.365, 23.747], [7.774, 3.865, 21.99], [6.02, 6.616, 23.755], [1.147, 4.873, 16.032], [3.757, 8.858, 17.321], [8.667, 2.14, 17.67], [1.811, 4.701, 12.526], [1.782, 3.921, 14.646], [6.971, 4.138, 17.395], [1.761, 7.667, 12.033], [8.867, 0.001, 19.807], [9.066, 1.514, 12.748], [0.738, 10.159, 19.67], [10.163, 1.055, 17.093], [4.853, 7.644, 15.888], [5.758, 3.179, 14.473], [9.96, 0.871, 14.119], [8.883, 6.176, 13.232], [6.307, 9.544, 15.917], [2.189, 5.387, 19.659], [1.136, 0.752, 13.888], [5.866, 3.493, 12.779], [9.946, 2.02, 15.547], [4.472, 1.69, 11.608], [2.598, 1.874, 15.604]]}, "notes_on_the_results": {"known_limit": "Where our DFT code holds a lanthanide's 4f shell in the core, it uses pslibrary's PAW files with an added f projector. That projector was set by agreement with VASP, so a repeat in VASP isn't wholly independent. "}, "run_times": ["melt and quench of 2 cells with the learned potential PET-MAD, 64 runs (166 atoms): 2,229 to 7,440 s each on 4 vCPUs (AMD EPYC, Intel Xeon).", "r²SCAN relaxation in our DFT code, 127 runs (166 atoms): 146 to 2,264 s each on 16 vCPUs (AMD EPYC, Intel Xeon).", "HSE06 single point in our DFT code, 4 runs (166 atoms): 524 to 1,050 s each on 16 vCPUs (AMD EPYC, Intel Xeon)."]}